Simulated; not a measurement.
{"formula": "CaSe2O5", "space_group": "Pbcn", "property": "lattice thermal conductivity", "of": {"temperature_K": 600}, "method": {"name": "the phonons' Boltzmann equation with three-phonon, four-phonon and isotope scattering, and wave-like tunnelling between branches, on forces from r²SCAN", "program": "The DFT code, phono3py 4.13 and FourPhonon 1.3, with our own scripts for the force constants", "known_error": "In our tests near 300 K, some in PBEsol, crystals that were too anharmonic for this method or had imaginary modes came out at 0.3 to 4 times the measured value."}, "notes": ["The crystal is taken as perfectly ordered, and any mixing of its elements on one kind of site, as in a solid solution, would usually lower the conductivity, and greatly if their masses differ widely.", "An element's sites are numbered in the order in which the structure lists them.", "Wavevectors q are in the reciprocal axes of the conventional cell.", "The remaining notes are on the crystal's structure and ground state.", "The gap in r²SCAN is typically 20 to 30% too narrow, by our tests."], "caution": "Some of these results are doubtful; see the notes after them.", "structure": {"cell": {"a": 6.875, "b": 11.176, "c": 6.808}, "sites": [["Ca", "4c", 0, 0.0576, 0.25], ["Se", "8d", 0.1239, 0.3429, 0.0502], ["O", "4c", 0, 0.4242, 0.25], ["O", "8d", 0.1754, 0.0708, 0.5452], ["O", "8d", 0.1968, 0.2197, 0.1639]], "relaxed_in": "r²SCAN", "starting_structure": "a calculated one from the Alexandria database"}, "values": {"conductivity_W_per_m_K": null}, "ground_state": {"method": "r²SCAN", "program": "dft", "energy_above_hull_meV_per_atom": 13, "magnetic_order": "none"}, "notes_on_the_results": {"notes": ["The conductivity isn't settled, since the calculation gives its phonons a mean width of 18.3% of their frequencies, counting none as over 100%, which is too wide for the method, whose limit is 8%. That width may be the method's error, since the crystal has stiff bonds, with phonons up to 912 cm⁻¹, and where such bonds swing, as in a molecular ion, this method can overstate four-phonon scattering. Without four-phonon scattering, whose calculated rates are unsure once they are so high, the mean width would be 6.0%. The fitted force constants give no imaginary phonon.", "The solution itself came to 0.75 W/(m K), as a mean over directions. That and the figures below may be far off, and count as no values. In our tests, crystals that were too anharmonic mostly came out at 0.4 to 0.9 times their measured conductivities, but CuI at 4 times. The force constants were fitted to the forces in 46 randomly displaced supercells, with Born charges found by perturbation theory with r²SCAN.", "By direction, the solution came to 0.73 W/(m K) along a, 0.81 along b and 0.71 along c.", "The heat capacity is 2.34 MJ/(m³ K). In displacements as large as classical thermal motion's, the cubic forces are 23% of the harmonic ones. The strongest bonds set that figure, which says little of a loosely held atom. Over all the modes, most of which carry little heat, the phonons' widths are on average 18.3% of their frequencies, and would be 6.0% without four-phonon scattering. Four-phonon collisions make 53% of the scattering of those that carry the heat.", "Half of the heat is carried by phonons below 45 cm⁻¹, and nine tenths below 368, in a spectrum that reaches 912 and whose widest gap runs from 594 to 771. Half is carried by free paths of over 0.75 nm, in modes that hold 1.6% of the heat capacity. Half is carried by phonons that are faster than 1.5 km/s, and half by those that live longer than 0.50 ps. These medians follow whichever modes still carry the heat, so more scattering can raise them.", "By frequency, in steps of 100 cm⁻¹ from zero, the shares of the heat are 67, 10, 11, 4, 1 and 2%, with 4% above 600. By branch, counted from the lowest at each wavevector, the first 6 carry 26, 17, 6, 2, 2 and 1%, and the other 90 together 46%.", "These are the 8 modes with the largest shares of the heat on this mesh of 147 wavevectors, each with its number of equivalent wavevectors, its frequency, speed and lifetime, and their joint share: branch 2 at q = (0, 0, 1/7), ×2, 22 cm⁻¹, 2.8 km/s, 5.8 ps, 4.1%; branch 1 at q = (1/7, 0, 0), ×2, 15 cm⁻¹, 2.4 km/s, 7.5 ps, 4.0%; branch 1 at q = (1/7, 0, 1/7), ×4, 14 cm⁻¹, 1.5 km/s, 10 ps, 3.7%; branch 2 at q = (1/7, 0, 1/7), ×4, 22 cm⁻¹, 2.3 km/s, 4.0 ps, 3.4%; branch 1 at q = (1/7, 1/3, 1/7), ×8, 25 cm⁻¹, 1.5 km/s, 3.9 ps, 3.1%; branch 1 at q = (0, 0, 1/7), ×2, 15 cm⁻¹, 2.1 km/s, 7.2 ps, 3.0%; branch 3 at q = (1/7, 0, 0), ×2, 30 cm⁻¹, 4.1 km/s, 1.8 ps, 2.8%; branch 1 at q = (0, 1/3, 0), ×2, 20 cm⁻¹, 1.9 km/s, 4.1 ps, 2.2%. The modes nearest Γ also stand for the longer waves that the mesh misses, so their shares, and those of the lowest frequencies, depend on the mesh. The four-phonon rates are sampled at random, so the lifetime and share of a mode that is scattered mostly that way can be far off.", "It would be 53% higher without four-phonon scattering, the same with one isotope of each element, and the same by relaxation times, which treat every collision as resisting the flow. Tunnelling between modes gives 76% of it, or 0.57 W/(m K), which is left out of the shares of the heat above. Our own correction for the longest sound waves, which phono3py's mesh samples poorly, gives 3% of the conductivity. In grains of 100 nm, whose walls scatter every phonon, it is 0.74 W/(m K), or 99% as much. That includes 0.57 W/(m K) of tunnelling, which was calculated again with the walls' scattering added to the modes' widths. Of the heat in those grains, tunnelling aside, half is carried below 50 cm⁻¹ and nine tenths below 377, and the lowest three branches carry 47%. With tunnelling, the conductivity within such a grain is 0.72 W/(m K) along a, 0.81 along b and 0.70 along c. Tunnelling isn't calculated again for the mean values without four-phonon scattering and with one isotope of each element, but is held at 0.57 W/(m K).", "By the fitted force constants, the lowest optical mode at Γ is 26 cm⁻¹, with 61% of its kinetic energy on Se and 31% on O (15% on O1 and 10% on O3); and the lowest mode of the waves that double the cell, at q = (0, 1/2, 0), is 27 cm⁻¹, moving the atoms mostly along c, with 60% of its kinetic energy on Se, 27% on O (13% on O3) and 13% on Ca. Under 40 cm⁻¹ the fit can be off by tens of cm⁻¹, and can hide a weak instability. A mode can be low because its atoms are heavy, so these shares needn't show which atom is held most loosely.", "At 600 K its phonons are strongly damped. Heat then also shifts their frequencies, which is left out, and can change the value by a third or more. The widths and the four-phonon share may be too high, and the conductivity too low, since the crystal has stiff bonds, with phonons up to 912 cm⁻¹, and where such bonds swing, as in a molecular ion, this method can overstate four-phonon scattering.", "A separate calculation of its harmonic spectrum, by frozen waves, found no imaginary mode at its own wavevectors.", "The remaining notes are on the crystal's structure and ground state.", "The crystal lies 13 meV per atom above another structure of this formula, a measured one (COD 2106897) in space group Pbca."]}, "run_times": {"this_property": ["Drawing of randomly displaced supercells: 3 s on 4 vCPUs (AMD EPYC).", "r²SCAN single point, 50 runs: from 6 s (96 atoms, 2 k-points) to 51 s (160 atoms, 6 k-points) on 16 vCPUs, summing to 16 min.", "r²SCAN DFPT permittivity and Born charges with their ground state (32 atoms, 18 k-points, further k-points of its own for the field's response): 21 s on 16 vCPUs (AMD EPYC).", "phono3py and FourPhonon, phonon Boltzmann transport with three-phonon scattering and randomly sampled four-phonon processes, after a fit of force constants to given forces (32 atoms, 147 three-phonon q-points): 5.5 min on 16 vCPUs (AMD EPYC).", "Together these used 5.8 vCPU-hours."]}}